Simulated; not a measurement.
{"formula": "Mg2CdSnCl8", "space_group": "P2/m", "property": "spin–orbit splittings at the band edges", "method": {"name": "r²SCAN with spin–orbit coupling", "program": "dft", "known_error": "In our tests on 11 semiconductors with no atom heavier than tellurium, r²SCAN's split-off energies were typically 5% under the measured ones (in Carrier and Wei, arXiv:cond-mat/0403409), while its gaps are usually too narrow, and its spin splittings have had only one test against measurement (Sakano et al., arXiv:1205.3005)."}, "notes": ["The bands, and so the gap, were made self-consistent with spin–orbit coupling, with no atom moved.", "The crystal has an inversion, which with time reversal keeps every level twofold, so no band's spins are split.", "Coordinates of k are in the reciprocal axes of the conventional cell.", "The remaining notes are on the crystal's structure and ground state.", "The gap of a halide in r²SCAN+rVV10 is typically 25 to 35% too narrow, by our tests."], "structure": {"cell": {"a": 5.962, "b": 7.723, "c": 6.293, "beta": 90.44}, "sites": [["Mg", "2i", 0, 0.2432, 0], ["Cd", "1g", 0.5, 0, 0.5], ["Sn", "1h", 0.5, 0.5, 0.5], ["Cl", "2m", 0.2322, 0, 0.8459], ["Cl", "2n", 0.2209, 0.5, 0.8603], ["Cl", "4o", 0.2417, 0.2339, 0.3275]], "relaxed_in": "r²SCAN+rVV10", "starting_structure": "a calculated one from the Alexandria database"}, "values": {"r²SCAN_gap_without_the_coupling_eV": 3.16, "r²SCAN_gap_with_the_coupling_eV": 3.15, "valence_top_at": "near k = (0.42, 0.5, −0.08)", "conduction_bottom_at": "Γ", "valence_spin_splitting_meV": 0, "valence_spin_splitting_coefficient_α_eV_Å": 0, "conduction_spin_splitting_meV": 0, "conduction_spin_splitting_coefficient_α_eV_Å": 0}, "ground_state": {"method": "r²SCAN+rVV10", "program": "dft", "energy_above_hull_meV_per_atom": 57, "magnetic_order": "none"}, "notes_on_the_results": {"notes": ["Without the coupling, neither edge is a threefold level that lies clear of the other bands, so no split-off energy is given."]}, "run_times": {"this_property": ["r²SCAN single point, 2 runs (12 atoms): 10 s (36 k-points) and 37 s (144 k-points) on 4 vCPUs (Intel Xeon).", "r²SCAN single point with band energies (12 atoms, 36 k-points, bands at 98 k-points): 13 s on 16 vCPUs (Intel Xeon).", "r²SCAN single point with band energies, 2 runs (12 atoms, 36 k-points): 16 s (bands at 36 k-points) and 24 s (bands at 25 k-points) on 4 vCPUs (Intel Xeon).", "r²SCAN+SOC single point with band energies (12 atoms, 36 k-points, with a search for the band edges over many further k-points): 13 s on 16 vCPUs (Intel Xeon).", "Together these used 13 vCPU-minutes."]}}